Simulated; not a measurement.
{"material": "Ru₂Si on AlSb(110)", "family": "semiconductors under one contact", "design": {"semiconductor": "AlSb", "face": "(110)", "contact": "Ru2Si"}, "name": "Ru₂Si on AlSb(110)", "semiconductor": "AlSb", "semiconductor_face": "(110)", "contact": "Ru2Si", "contact_structure": "Co₂Si type", "contact_space_group": "Pnma", "spin": "none, so any magnetic order is left out", "terminating_element": null, "segregated_element": null, "method": "Periodic cells of alternating semiconductor and contact, each with two interfaces and its own orientation of the contact, which takes the strain. The learned potential PET-MAD chose each cell's endings and arrangement. Our DFT code then relaxed all but the semiconductor's middle in r²SCAN (PAW, 480 eV). A barrier joins r²SCAN's Fermi level to the bulk's HSE06 band edges through the electrostatic potential in that middle, with spin–orbit coupling in the valence edge. It and the interface energy are means of the cell's two interfaces. The interface energy is against the bulk semiconductor and the strained contact, whose strain energy is the learned potential's, at the chemical potentials given, which are in the middle of any range that is left free, and against the pure element for any added atoms. That with no reservoir has each cell at the potentials that favour it least, of those that the two crystals allow. A relaxation has settled once its forces are under 0.12 eV/Å and the next step promises under 0.03 eV, or once they are under 0.35 eV/Å and two steps have gained under 0.03 eV.", "check_against_measurements": {"summary": "The calculated electron barriers were compared with 84 published values, for cleanly laid metals and a few silicides on 16 semiconductors, and their difference between two semiconductors under one contact was 0.42 eV off (root mean square), or 0.38 eV without two partly finished cases. Diamond, SiC, GaN and ZnO were then set aside, as their barriers had been 0.6 to 1.2 eV off in separate checks of changing the contact, and on the other eleven it was 0.30 eV off, against 0.58 eV for predicting none, with barriers that were 0.16 eV too low on average, and nearly 0.4 eV on ZnS, ZnTe and CdTe. The difference between two contacts on one III–V crystal was worse than predicting none, and so was that between two nitrides or other such compounds on Si or Ge. On Ge, counting a later comparison, six of the seven contacts that were calculated under 0.35 eV measure 0.49 to 0.60. The ordered alloys, InAs, GaSb, AlSb, AlP, BP, BAs, BeTe, CdSe, the polar faces of CdS, compound contacts on any of these but Si and Ge, hole barriers, interface energies and the effect of changing the face are unchecked.", "properties": {"electron barrier": {"bar": "missed, with an error in a change of 0.42 eV, against a bar of 0.40 and 1.50 for predicting no change, once two partly finished cases are counted", "least_change_taken_as_resolved": "0.45 eV"}}, "failed": {"a barrier's change between two contacts on one III–V crystal": "an error in a change of 0.22 eV, against a bar of 0.40 and 0.17 for predicting no change", "a barrier's change between two nitrides or other such compounds on Si or Ge": "an error in a change of 0.36 eV, against a bar of 0.40 and 0.26 for predicting no change"}}, "notes": ["every interface is clean and at 0 K; the search lets the outer 3 to 4 Å of each crystal mix, which for a reactive metal can take up most or all of the contact, as that may be only 11 Å thick", "the search is short and can miss the lowest arrangement, and the barriers have no image lowering or band bending", "the k-mesh is shifted to leave out the zone's centre, so states at a band's very edge aren't sampled; a negative barrier means that the Fermi level lies in the band, and its size is rough", "VASP supplied the band edges' small steps from the k-mesh to the true extrema, and the spin–orbit shift"], "electron_barrier_eV": 0.96, "hole_barrier_eV": 0.62, "hse06_band_gap_eV": 1.57, "interface_energy_J_per_m2": 0.85, "interface_energy_with_no_reservoir_J_per_m2": 0.96, "values_are": "means over the cells", "cells_without_a_result": 0, "barrier_standard_error_eV": 0.18, "barrier_standard_error_is": "from these cells' scatter", "chemical_potentials_against_the_elements_eV": {"Al": -0.27, "Sb": -0.27, "Ru": -0.3, "Si": -0.6}, "cells": [{"contact_face": "(101)", "contact_strains_percent": [2.9, -3.7], "area_angstrom2": 108.0, "formula": "Al53Ru67Sb54Si36", "electron_barrier_eV": 0.98, "hole_barrier_eV": 0.59, "interface_energy_J_per_m2": 0.84, "rough_electron_barriers_at_the_semiconductors_upper_and_lower_faces_from_the_field_in_its_middle_eV": [0.77, 1.2], "k_mesh": [4, 2, 1], "largest_force_eV_per_angstrom": 0.11, "relaxation_settled": true, "thickest_mixed_layer_angstrom": 1.0, "contact_atoms": 103, "contact_atoms_over_3.6_angstrom_from_the_semiconductors": 61, "structure_from_the_learned_potential": {"lattice_angstrom": [[8.74, 0.0, 0.0], [0.0, 12.361, 0.0], [4.208, 4.704, 41.133]], "species": ["Ru", "Ru", "Ru", "Si", "Ru", "Si", "Ru", "Ru", "Si", "Ru", "Ru", "Ru", "Ru", "Ru", "Ru", "Si", "Si", "Si", "Si", "Si", "Si", "Ru", "Ru", "Ru", "Ru", "Ru", "Si", "Ru", "Si", "Si", "Ru", "Ru", "Ru", "Al", "Al", "Al", "Al", "Ru", "Sb", "Sb", "Al", "Sb", "Sb", "Sb", "Sb", "Sb", "Sb", "Al", "Al", "Al", "Sb", "Sb", "Sb", "Sb", "Al", "Al", "Al", "Sb", "Al", "Sb", "Al", "Sb", "Al", "Al", "Al", "Sb", "Sb", "Al", "Al", "Al", "Al", "Sb", "Sb", "Sb", "Sb", "Al", "Al", "Al", "Al", "Sb", "Sb", "Sb", "Sb", "Al", "Al", "Al", "Al", "Sb", "Sb", "Sb", "Sb", "Al", "Al", "Al", "Al", "Sb", "Sb", "Sb", "Sb", "Al", "Al", "Al", "Al", "Sb", "Sb", "Sb", "Sb", "Al", "Al", "Al", "Al", "Sb", "Sb", "Sb", "Sb", "Al", "Sb", "Sb", "Al", "Sb", "Al", "Al", "Sb", "Al", "Al", "Sb", "Al", "Sb", "Sb", "Sb", "Al", "Sb", "Sb", "Sb", "Al", "Sb", "Al", "Al", "Sb", "Al", "Al", "Ru", "Ru", "Ru", "Si", "Ru", "Si", "Ru", "Si", "Ru", "Ru", "Ru", "Ru", "Si", "Si", "Si", "Si", "Si", "Si", "Ru", "Ru", "Ru", "Ru", "Ru", "Ru", "Ru", "Si", "Ru", "Ru", "Si", "Si", "Ru", "Ru", "Ru", "Ru", "Ru", "Ru", "Si", "Si", "Si", "Ru", "Ru", "Ru", "Ru", "Ru", "Ru", "Ru", "Ru", "Ru", "Si", "Si", "Si", "Si", "Si", "Si", "Ru", "Ru", "Ru", "Ru", "Ru", "Ru", "Ru", "Ru", "Ru", "Si", "Si", "Si", "Ru", "Ru", "Ru"], "cartesian_positions_angstrom": [[3.3, 6.646, -19.129], [3.326, 10.748, -19.103], [3.278, 2.519, -19.026], [7.224, 8.71, -18.421], [8.515, 6.622, -18.404], [7.204, 4.546, -18.383], [8.599, 2.499, -18.346], [8.555, 10.792, -18.329], [7.206, 0.463, -18.278], [5.787, 2.54, -18.083], [5.79, 10.674, -18.069], [5.799, 6.668, -18.042], [1.823, 8.733, -17.97], [1.861, 4.588, -17.952], [1.84, 0.428, -17.926], [4.176, 8.686, -17.76], [4.167, 0.468, -17.766], [4.197, 4.573, -17.739], [1.214, 6.716, -16.677], [1.198, 2.498, -16.458], [1.148, 10.735, -16.423], [3.501, 6.638, -16.441], [3.46, 10.709, -16.387], [8.543, 4.542, -16.287], [8.457, 8.767, -16.286], [3.533, 2.535, -16.278], [7.206, 2.464, -16.227], [8.595, 0.442, -16.118], [7.105, 10.745, -16.109], [7.213, 6.632, -16.106], [5.71, 0.41, -16.025], [5.784, 4.548, -15.927], [5.616, 8.649, -15.818], [2.452, 0.451, -15.412], [2.173, 4.729, -15.367], [2.293, 8.664, -15.271], [5.38, 2.403, -14.488], [0.672, 6.72, -14.409], [4.916, 6.472, -14.319], [4.924, 10.807, -14.256], [7.467, 8.363, -14.032], [7.713, 4.593, -13.842], [8.508, 12.234, -13.508], [3.163, 3.286, -13.45], [2.182, 8.008, -12.302], [6.499, 1.56, -12.185], [2.076, 1.111, -12.031], [8.73, 6.394, -11.924], [4.487, 12.144, -11.906], [4.374, 6.567, -11.711], [6.65, 7.97, -11.52], [0.008, 11.114, -9.953], [4.356, 4.559, -9.922], [0.066, 4.615, -9.913], [6.617, 3.067, -9.928], [2.15, 2.946, -9.904], [1.985, 9.359, -9.878], [4.32, 10.733, -9.697], [6.698, 9.546, -9.462], [2.177, 7.729, -7.718], [4.347, 6.139, -7.693], [6.57, 1.573, -7.682], [0.033, 6.138, -7.668], [0.013, 12.353, -7.648], [4.36, 0.046, -7.623], [2.179, 1.564, -7.623], [6.571, 7.662, -7.585], [2.185, 3.09, -5.463], [2.185, 9.27, -5.463], [6.555, 3.09, -5.463], [6.555, 9.27, -5.463], [0.0, 10.816, -5.463], [0.0, 4.635, -5.463], [4.37, 10.816, -5.463], [4.37, 4.635, -5.463], [4.37, 6.18, -3.278], [4.37, 0.0, -3.278], [0.0, 6.18, -3.278], [0.0, 0.0, -3.278], [2.185, 1.545, -3.278], [2.185, 7.725, -3.278], [6.555, 1.545, -3.278], [6.555, 7.725, -3.278], [6.555, 9.27, -1.092], [6.555, 3.09, -1.092], [2.185, 9.27, -1.092], [2.185, 3.09, -1.092], [4.37, 4.635, -1.092], [4.37, 10.816, -1.092], [0.0, 4.635, -1.092], [0.0, 10.816, -1.092], [0.0, 0.0, 1.092], [0.0, 6.18, 1.092], [4.37, 0.0, 1.092], [4.37, 6.18, 1.092], [6.555, 7.725, 1.092], [6.555, 1.545, 1.092], [2.185, 7.725, 1.092], [2.185, 1.545, 1.092], [2.185, 3.09, 3.278], [2.185, 9.27, 3.278], [6.555, 3.09, 3.278], [6.555, 9.27, 3.278], [0.0, 10.816, 3.278], [0.0, 4.635, 3.278], [4.37, 10.816, 3.278], [4.37, 4.635, 3.278], [4.37, 6.18, 5.463], [4.37, 0.0, 5.463], [0.0, 6.18, 5.463], [0.0, 0.0, 5.463], [2.185, 1.545, 5.463], [2.185, 7.725, 5.463], [6.555, 1.545, 5.463], [6.555, 7.725, 5.463], [2.203, 9.352, 7.575], [8.731, 10.819, 7.589], [4.328, 4.635, 7.64], [6.615, 9.259, 7.636], [8.738, 4.56, 7.652], [2.166, 3.054, 7.672], [6.492, 3.056, 7.668], [4.429, 10.813, 7.703], [4.367, 6.493, 9.56], [8.556, 12.351, 9.732], [6.749, 7.616, 9.733], [0.251, 6.1, 9.801], [2.199, 8.006, 9.827], [6.354, 1.502, 9.866], [2.032, 1.46, 9.868], [4.169, 12.262, 9.948], [4.127, 4.947, 11.682], [6.866, 3.693, 11.722], [8.255, 10.75, 11.878], [7.781, 7.931, 12.181], [1.272, 5.076, 12.231], [1.788, 8.986, 12.395], [1.821, 1.38, 12.545], [3.684, 11.359, 12.598], [4.536, 7.27, 13.423], [4.434, 2.979, 13.502], [1.292, 11.425, 13.844], [1.014, 7.205, 13.945], [1.085, 3.151, 14.084], [8.502, 1.084, 14.134], [6.98, 3.086, 14.258], [8.308, 5.183, 14.35], [3.368, 9.312, 14.34], [8.452, 9.246, 14.345], [3.265, 5.185, 14.366], [7.237, 11.329, 14.328], [6.953, 7.241, 14.35], [3.394, 0.984, 14.446], [5.732, 0.898, 14.435], [5.699, 9.413, 14.464], [5.607, 5.152, 14.63], [2.602, 7.237, 15.74], [2.668, 3.091, 15.802], [2.723, 11.327, 15.821], [4.99, 3.037, 16.002], [4.912, 7.249, 16.0], [5.085, 11.357, 16.003], [1.065, 1.008, 16.108], [1.058, 5.21, 16.173], [1.084, 9.279, 16.165], [7.041, 1.062, 16.369], [8.397, 3.11, 16.369], [6.995, 9.27, 16.433], [6.98, 5.154, 16.473], [8.364, 7.215, 16.457], [8.373, 11.342, 16.474], [3.608, 5.154, 17.072], [3.594, 9.29, 17.084], [3.543, 1.026, 17.153], [1.656, 11.331, 17.916], [1.622, 3.089, 17.922], [1.664, 7.246, 17.931], [5.607, 9.259, 18.431], [5.643, 1.072, 18.341], [5.601, 5.15, 18.484], [6.893, 11.336, 18.371], [6.992, 3.111, 18.37], [6.943, 7.213, 18.41], [8.726, 9.28, 18.629], [8.714, 1.007, 18.594], [8.757, 5.195, 18.66], [4.234, 11.342, 18.709], [4.25, 3.094, 18.722], [4.234, 7.214, 18.724], [2.371, 9.295, 19.155], [2.316, 1.038, 19.186], [2.393, 5.154, 19.137], [8.737, 11.337, 19.976], [8.757, 3.088, 19.995], [8.716, 7.23, 20.061], [6.829, 9.275, 20.484], [6.815, 1.052, 20.456], [6.848, 5.155, 20.509], [2.333, 11.346, 20.565], [2.347, 3.08, 20.571], [2.333, 7.239, 20.566], [4.134, 9.267, 20.811], [4.146, 1.05, 20.799], [4.099, 5.168, 20.836], [5.437, 11.336, 20.78], [5.432, 3.126, 20.831], [5.453, 7.205, 20.789], [0.682, 9.308, 21.268], [0.663, 1.024, 21.244], [0.735, 5.138, 21.286]]}, "structure_relaxed_in_r2scan": {"lattice_angstrom": [[8.74, 0.0, 0.0], [0.0, 12.361, 0.0], [4.278, 4.698, 41.167]], "species": ["Ru", "Ru", "Ru", "Si", "Ru", "Si", "Ru", "Ru", "Si", "Ru", "Ru", "Ru", "Ru", "Ru", "Ru", "Si", "Si", "Si", "Si", "Si", "Si", "Ru", "Ru", "Ru", "Ru", "Ru", "Si", "Ru", "Si", "Si", "Ru", "Ru", "Ru", "Al", "Al", "Al", "Al", "Ru", "Sb", "Sb", "Al", "Sb", "Sb", "Sb", "Sb", "Sb", "Sb", "Al", "Al", "Al", "Sb", "Sb", "Sb", "Sb", "Al", "Al", "Al", "Sb", "Al", "Sb", "Al", "Sb", "Al", "Al", "Al", "Sb", "Sb", "Al", "Al", "Al", "Al", "Sb", "Sb", "Sb", "Sb", "Al", "Al", "Al", "Al", "Sb", "Sb", "Sb", "Sb", "Al", "Al", "Al", "Al", "Sb", "Sb", "Sb", "Sb", "Al", "Al", "Al", "Al", "Sb", "Sb", "Sb", "Sb", "Al", "Al", "Al", "Al", "Sb", "Sb", "Sb", "Sb", "Al", "Al", "Al", "Al", "Sb", "Sb", "Sb", "Sb", "Al", "Sb", "Sb", "Al", "Sb", "Al", "Al", "Sb", "Al", "Al", "Sb", "Al", "Sb", "Sb", "Sb", "Al", "Sb", "Sb", "Sb", "Al", "Sb", "Al", "Al", "Sb", "Al", "Al", "Ru", "Ru", "Ru", "Si", "Ru", "Si", "Ru", "Si", "Ru", "Ru", "Ru", "Ru", "Si", "Si", "Si", "Si", "Si", "Si", "Ru", "Ru", "Ru", "Ru", "Ru", "Ru", "Ru", "Si", "Ru", "Ru", "Si", "Si", "Ru", "Ru", "Ru", "Ru", "Ru", "Ru", "Si", "Si", "Si", "Ru", "Ru", "Ru", "Ru", "Ru", "Ru", "Ru", "Ru", "Ru", "Si", "Si", "Si", "Si", "Si", "Si", "Ru", "Ru", "Ru", "Ru", "Ru", "Ru", "Ru", "Ru", "Ru", "Si", "Si", "Si", "Ru", "Ru", "Ru"], "cartesian_positions_angstrom": [[3.292, 6.654, -19.129], [3.282, 10.759, -19.124], [3.247, 2.541, -19.044], [7.228, 8.732, -18.431], [8.518, 6.634, -18.428], [7.202, 4.558, -18.353], [8.598, 2.521, -18.367], [8.575, 10.807, -18.364], [7.227, 0.477, -18.276], [5.778, 2.54, -18.096], [5.785, 10.694, -18.09], [5.825, 6.683, -18.008], [1.856, 8.738, -17.95], [1.904, 4.589, -17.923], [1.848, 0.44, -17.922], [4.198, 8.693, -17.771], [4.159, 0.473, -17.79], [4.231, 4.594, -17.75], [1.184, 6.732, -16.678], [1.186, 2.517, -16.465], [1.13, 10.756, -16.426], [3.473, 6.648, -16.447], [3.437, 10.725, -16.402], [8.536, 4.539, -16.268], [8.451, 8.824, -16.301], [3.516, 2.553, -16.302], [7.181, 2.463, -16.225], [8.594, 0.469, -16.117], [7.09, 10.776, -16.127], [7.231, 6.657, -16.013], [5.704, 0.423, -16.056], [5.783, 4.547, -15.933], [5.616, 8.669, -15.826], [2.467, 0.468, -15.427], [2.124, 4.768, -15.298], [2.239, 8.681, -15.246], [5.367, 2.394, -14.468], [0.529, 6.742, -14.436], [4.887, 6.478, -14.344], [4.899, 10.81, -14.277], [7.447, 8.471, -14.038], [7.729, 4.515, -13.806], [8.511, 12.18, -13.541], [3.131, 3.232, -13.465], [2.175, 8.098, -12.328], [6.506, 1.502, -12.18], [2.042, 1.068, -11.993], [8.801, 6.364, -11.95], [4.469, 12.122, -11.896], [4.355, 6.607, -11.734], [6.691, 7.933, -11.539], [-0.002, 11.128, -9.941], [4.382, 4.576, -9.952], [0.102, 4.603, -9.918], [6.638, 3.062, -9.947], [2.192, 2.948, -9.885], [1.966, 9.365, -9.856], [4.323, 10.698, -9.692], [6.709, 9.524, -9.484], [2.175, 7.724, -7.707], [4.352, 6.138, -7.699], [6.574, 1.576, -7.683], [0.036, 6.133, -7.674], [0.019, 12.363, -7.638], [4.375, 0.031, -7.632], [2.196, 1.553, -7.616], [6.572, 7.663, -7.585], [2.185, 3.09, -5.463], [2.185, 9.27, -5.463], [6.555, 3.09, -5.463], [6.555, 9.27, -5.463], [0.0, 10.816, -5.463], [0.0, 4.635, -5.463], [4.37, 10.816, -5.463], [4.37, 4.635, -5.463], [4.37, 6.18, -3.278], [4.37, 0.0, -3.278], [0.0, 6.18, -3.278], [0.0, 0.0, -3.278], [2.185, 1.545, -3.278], [2.185, 7.725, -3.278], [6.555, 1.545, -3.278], [6.555, 7.725, -3.278], [6.555, 9.27, -1.092], [6.555, 3.09, -1.092], [2.185, 9.27, -1.092], [2.185, 3.09, -1.092], [4.37, 4.635, -1.092], [4.37, 10.816, -1.092], [0.0, 4.635, -1.092], [0.0, 10.816, -1.092], [0.0, 0.0, 1.092], [0.0, 6.18, 1.092], [4.37, 0.0, 1.092], [4.37, 6.18, 1.092], [6.555, 7.725, 1.092], [6.555, 1.545, 1.092], [2.185, 7.725, 1.092], [2.185, 1.545, 1.092], [2.185, 3.09, 3.278], [2.185, 9.27, 3.278], [6.555, 3.09, 3.278], [6.555, 9.27, 3.278], [0.0, 10.816, 3.278], [0.0, 4.635, 3.278], [4.37, 10.816, 3.278], [4.37, 4.635, 3.278], [4.37, 6.18, 5.463], [4.37, 0.0, 5.463], [0.0, 6.18, 5.463], [0.0, 0.0, 5.463], [2.185, 1.545, 5.463], [2.185, 7.725, 5.463], [6.555, 1.545, 5.463], [6.555, 7.725, 5.463], [2.194, 9.348, 7.586], [8.728, 10.83, 7.596], [4.33, 4.65, 7.642], [6.619, 9.256, 7.64], [8.748, 4.549, 7.637], [2.183, 3.049, 7.674], [6.492, 3.06, 7.678], [4.422, 10.806, 7.694], [4.365, 6.498, 9.584], [8.573, 12.345, 9.762], [6.773, 7.561, 9.704], [0.305, 6.101, 9.771], [2.206, 8.033, 9.868], [6.361, 1.501, 9.872], [2.036, 1.467, 9.874], [4.168, 12.249, 9.954], [4.086, 4.902, 11.648], [6.835, 3.684, 11.744], [8.153, 10.754, 11.879], [7.608, 8.041, 12.17], [1.274, 5.111, 12.24], [1.736, 9.05, 12.447], [1.83, 1.364, 12.559], [3.658, 11.346, 12.59], [4.531, 7.267, 13.413], [4.431, 2.969, 13.498], [1.294, 11.432, 13.795], [1.029, 7.201, 13.962], [1.064, 3.164, 14.058], [8.49, 1.098, 14.095], [6.962, 3.073, 14.271], [8.29, 5.192, 14.35], [3.408, 9.32, 14.36], [8.456, 9.225, 14.348], [3.292, 5.185, 14.349], [7.269, 11.343, 14.367], [6.944, 7.243, 14.344], [3.423, 0.965, 14.44], [5.757, 0.873, 14.425], [5.725, 9.435, 14.458], [5.619, 5.17, 14.631], [2.577, 7.244, 15.761], [2.617, 3.088, 15.804], [2.686, 11.327, 15.794], [4.932, 3.072, 15.989], [4.882, 7.252, 15.977], [5.05, 11.346, 15.983], [1.031, 1.012, 16.083], [1.039, 5.198, 16.16], [1.075, 9.296, 16.16], [6.983, 1.052, 16.411], [8.341, 3.091, 16.374], [6.986, 9.28, 16.438], [6.966, 5.146, 16.482], [8.325, 7.213, 16.443], [8.335, 11.356, 16.56], [3.591, 5.161, 17.085], [3.587, 9.296, 17.123], [3.554, 1.031, 17.15], [1.65, 11.345, 17.905], [1.552, 3.084, 17.911], [1.586, 7.256, 17.926], [5.625, 9.246, 18.458], [5.637, 1.09, 18.413], [5.632, 5.158, 18.516], [6.87, 11.34, 18.433], [7.022, 3.11, 18.437], [6.987, 7.219, 18.458], [8.72, 9.325, 18.629], [8.714, 0.983, 18.604], [8.758, 5.185, 18.672], [4.239, 11.347, 18.688], [4.249, 3.12, 18.691], [4.238, 7.207, 18.688], [2.356, 9.29, 19.165], [2.334, 1.052, 19.183], [2.379, 5.157, 19.147], [8.751, 11.337, 19.991], [8.793, 3.08, 20.029], [8.753, 7.245, 20.075], [6.849, 9.283, 20.534], [6.852, 1.034, 20.512], [6.881, 5.172, 20.559], [2.365, 11.358, 20.558], [2.389, 3.08, 20.569], [2.367, 7.227, 20.571], [4.116, 9.268, 20.789], [4.166, 1.054, 20.773], [4.117, 5.173, 20.806], [5.466, 11.328, 20.785], [5.461, 3.131, 20.79], [5.468, 7.214, 20.765], [0.788, 9.32, 21.291], [0.76, 1.017, 21.269], [0.824, 5.137, 21.308]]}}, {"contact_face": "(010)", "contact_strains_percent": [2.4, 1.7], "area_angstrom2": 81.0, "formula": "Al41Ru63Sb39Si32", "electron_barrier_eV": 0.64, "hole_barrier_eV": 0.93, "interface_energy_J_per_m2": 0.88, "rough_electron_barriers_at_the_semiconductors_upper_and_lower_faces_from_the_field_in_its_middle_eV": [0.54, 0.73], "k_mesh": [4, 4, 1], "largest_force_eV_per_angstrom": 0.098, "relaxation_settled": true, "thickest_mixed_layer_angstrom": 0.2, "contact_atoms": 95, "contact_atoms_over_3.6_angstrom_from_the_semiconductors": 66, "structure_from_the_learned_potential": {"lattice_angstrom": [[4.37, 6.18, 0.0], [-8.74, 6.18, 0.0], [0.143, -1.161, 44.291]], "species": ["Ru", "Ru", "Si", "Ru", "Ru", "Si", "Si", "Ru", "Ru", "Ru", "Ru", "Si", "Ru", "Ru", "Si", "Si", "Si", "Si", "Ru", "Al", "Ru", "Ru", "Ru", "Ru", "Al", "Al", "Sb", "Sb", "Al", "Sb", "Sb", "Sb", "Sb", "Al", "Al", "Al", "Sb", "Al", "Al", "Sb", "Al", "Sb", "Al", "Al", "Al", "Sb", "Sb", "Sb", "Al", "Al", "Al", "Sb", "Sb", "Sb", "Al", "Al", "Al", "Sb", "Sb", "Sb", "Al", "Al", "Al", "Sb", "Sb", "Sb", "Al", "Al", "Al", "Sb", "Sb", "Sb", "Al", "Al", "Al", "Sb", "Sb", "Sb", "Al", "Al", "Al", "Sb", "Sb", "Sb", "Al", "Sb", "Sb", "Al", "Al", "Sb", "Al", "Al", "Al", "Sb", "Sb", "Sb", "Sb", "Sb", "Sb", "Al", "Al", "Al", "Al", "Ru", "Ru", "Ru", "Ru", "Ru", "Si", "Ru", "Ru", "Si", "Si", "Si", "Ru", "Si", "Si", "Si", "Ru", "Si", "Ru", "Ru", "Ru", "Ru", "Ru", "Ru", "Ru", "Si", "Si", "Ru", "Ru", "Ru", "Ru", "Si", "Si", "Ru", "Ru", "Ru", "Ru", "Ru", "Ru", "Ru", "Ru", "Si", "Si", "Ru", "Ru", "Ru", "Ru", "Si", "Si", "Si", "Si", "Ru", "Ru", "Ru", "Ru", "Si", "Si", "Ru", "Ru", "Ru", "Ru", "Ru", "Ru", "Ru", "Ru", "Si", "Si", "Ru", "Ru", "Ru", "Ru", "Si", "Si"], "cartesian_positions_angstrom": [[-2.197, 10.537, -16.385], [-0.157, 8.723, -16.341], [-0.786, 6.118, -16.25], [-2.623, 4.562, -16.202], [1.291, 4.997, -16.07], [-4.582, 5.957, -16.209], [0.279, 2.707, -16.022], [-6.721, 7.25, -16.003], [-2.79, 7.656, -16.041], [-4.66, 11.66, -15.905], [-2.016, 1.57, -15.945], [-4.905, 9.072, -15.944], [-0.716, 3.941, -14.255], [-4.8, 4.548, -14.312], [-1.351, 8.567, -14.289], [2.449, 6.046, -14.174], [-3.072, 2.96, -14.288], [-6.927, 5.795, -14.169], [0.163, 6.772, -14.157], [-2.454, 5.901, -14.061], [-3.353, 9.743, -14.102], [2.433, 3.63, -14.04], [0.048, 1.176, -13.839], [-4.768, 7.344, -13.83], [-4.606, 11.231, -12.598], [0.704, 4.913, -12.521], [-1.626, 2.348, -12.245], [-6.724, 8.066, -12.153], [-4.636, 5.59, -12.16], [-2.787, 8.062, -12.093], [-4.446, 10.862, -9.884], [0.118, 4.758, -9.848], [-4.428, 4.557, -9.766], [-2.083, 3.245, -9.764], [-6.574, 9.243, -9.706], [-2.319, 9.274, -9.727], [-2.148, 1.588, -7.679], [4.348, 6.166, -7.656], [-4.384, 6.164, -7.621], [-2.195, 7.676, -7.63], [0.05, 6.231, -7.625], [-6.565, 7.664, -7.603], [-2.185, 9.27, -5.463], [-6.555, 9.27, -5.463], [-2.185, 3.09, -5.463], [-4.37, 4.635, -5.463], [-4.37, 10.816, -5.463], [0.0, 4.635, -5.463], [-4.37, 6.18, -3.278], [-4.37, 12.361, -3.278], [0.0, 6.18, -3.278], [-2.185, 7.725, -3.278], [-6.555, 7.725, -3.278], [2.185, 7.725, -3.278], [-2.185, 9.27, -1.092], [-6.555, 9.27, -1.092], [-2.185, 3.09, -1.092], [-4.37, 4.635, -1.092], [-4.37, 10.816, -1.092], [0.0, 4.635, -1.092], [-4.37, 6.18, 1.092], [-8.74, 6.18, 1.092], [0.0, 6.18, 1.092], [-2.185, 7.725, 1.092], [-6.555, 7.725, 1.092], [2.185, 7.725, 1.092], [-2.185, 9.27, 3.278], [-6.555, 9.27, 3.278], [-2.185, 3.09, 3.278], [-4.37, 4.635, 3.278], [-4.37, 10.816, 3.278], [0.0, 4.635, 3.278], [-4.37, 6.18, 5.463], [-8.74, 6.18, 5.463], [0.0, 6.18, 5.463], [-2.185, 7.725, 5.463], [-6.555, 7.725, 5.463], [2.185, 7.725, 5.463], [-2.19, 9.29, 7.614], [2.171, 3.095, 7.627], [-2.175, 3.095, 7.62], [-4.362, 4.622, 7.645], [0.002, 4.641, 7.663], [-4.384, 10.814, 7.681], [-4.366, 6.189, 9.785], [-2.178, 7.712, 9.781], [-6.56, 7.68, 9.796], [0.005, 6.182, 9.835], [4.342, 6.2, 9.846], [2.17, 7.734, 9.823], [-2.148, 9.264, 11.923], [-6.59, 9.167, 11.974], [-2.192, 3.167, 11.92], [-4.378, 4.712, 12.008], [0.032, 4.646, 12.023], [-4.392, 10.782, 12.06], [-2.058, 7.89, 14.221], [1.747, 8.075, 14.239], [-7.055, 7.946, 14.342], [-4.481, 6.011, 14.349], [0.569, 5.492, 14.509], [3.161, 4.78, 14.552], [-2.892, 10.761, 14.611], [-0.217, 7.349, 15.978], [-6.111, 6.117, 16.15], [1.509, 3.802, 16.196], [2.43, 6.515, 16.232], [-3.137, 6.677, 16.304], [-0.062, 1.86, 16.414], [-2.3, 3.162, 16.42], [-1.98, 9.363, 16.464], [-4.996, 8.314, 16.454], [-4.302, 4.511, 16.608], [-0.747, 4.98, 16.539], [-4.382, 10.658, 16.602], [-1.606, 7.414, 18.244], [-2.526, 10.972, 18.283], [2.571, 4.596, 18.266], [0.526, 5.964, 18.311], [2.167, 7.89, 18.342], [-6.512, 8.14, 18.32], [0.036, 0.383, 18.274], [-3.685, 8.593, 18.388], [-4.255, 2.931, 18.385], [-0.225, 3.179, 18.401], [-2.199, 5.03, 18.459], [-4.687, 6.014, 18.521], [-4.079, 4.601, 20.328], [0.2, 1.688, 20.325], [-0.081, 7.528, 20.527], [-4.498, 10.596, 20.109], [-2.225, 3.056, 20.401], [-6.783, 6.168, 20.265], [-0.68, 5.092, 20.339], [-5.057, 8.02, 20.285], [-2.789, 6.931, 20.368], [1.504, 3.885, 20.292], [-1.939, 9.57, 20.296], [2.45, 6.446, 20.304], [-0.28, 2.981, 22.337], [-4.637, 6.157, 22.207], [0.706, 5.529, 22.294], [-3.843, 8.866, 22.211], [-1.646, 7.713, 22.327], [2.887, 4.386, 22.263], [-4.298, 3.383, 22.354], [0.05, 0.16, 22.259], [-2.084, 5.071, 22.386], [-6.549, 8.122, 22.173], [1.817, 7.749, 22.283], [-2.375, 10.97, 22.27], [-4.021, 4.86, 24.203], [0.11, 1.559, 24.293], [-0.157, 7.472, 24.243], [-4.469, 10.62, 24.305], [-2.305, 2.945, 24.222], [-6.702, 6.241, 24.242], [-0.504, 4.85, 24.241], [-5.161, 8.161, 24.188], [-2.974, 7.094, 24.208], [1.616, 3.68, 24.289], [-1.974, 9.6, 24.242], [2.395, 6.392, 24.258], [-0.279, 2.995, 26.234], [-4.642, 6.198, 26.171], [0.742, 5.609, 26.204], [-3.878, 8.781, 26.197], [-1.656, 7.57, 26.169], [2.856, 4.375, 26.317], [-4.318, 3.38, 26.064], [0.04, 0.172, 26.327], [-2.121, 5.065, 25.952], [-6.508, 8.105, 26.364], [1.922, 7.862, 26.253], [-2.409, 11.041, 26.207]]}, "structure_relaxed_in_r2scan": {"lattice_angstrom": [[4.37, 6.18, 0.0], [-8.74, 6.18, 0.0], [0.138, -1.171, 44.31]], "species": ["Ru", "Ru", "Si", "Ru", "Ru", "Si", "Si", "Ru", "Ru", "Ru", "Ru", "Si", "Ru", "Ru", "Si", "Si", "Si", "Si", "Ru", "Al", "Ru", "Ru", "Ru", "Ru", "Al", "Al", "Sb", "Sb", "Al", "Sb", "Sb", "Sb", "Sb", "Al", "Al", "Al", "Sb", "Al", "Al", "Sb", "Al", "Sb", "Al", "Al", "Al", "Sb", "Sb", "Sb", "Al", "Al", "Al", "Sb", "Sb", "Sb", "Al", "Al", "Al", "Sb", "Sb", "Sb", "Al", "Al", "Al", "Sb", "Sb", "Sb", "Al", "Al", "Al", "Sb", "Sb", "Sb", "Al", "Al", "Al", "Sb", "Sb", "Sb", "Al", "Al", "Al", "Sb", "Sb", "Sb", "Al", "Sb", "Sb", "Al", "Al", "Sb", "Al", "Al", "Al", "Sb", "Sb", "Sb", "Sb", "Sb", "Sb", "Al", "Al", "Al", "Al", "Ru", "Ru", "Ru", "Ru", "Ru", "Si", "Ru", "Ru", "Si", "Si", "Si", "Ru", "Si", "Si", "Si", "Ru", "Si", "Ru", "Ru", "Ru", "Ru", "Ru", "Ru", "Ru", "Si", "Si", "Ru", "Ru", "Ru", "Ru", "Si", "Si", "Ru", "Ru", "Ru", "Ru", "Ru", "Ru", "Ru", "Ru", "Si", "Si", "Ru", "Ru", "Ru", "Ru", "Si", "Si", "Si", "Si", "Ru", "Ru", "Ru", "Ru", "Si", "Si", "Ru", "Ru", "Ru", "Ru", "Ru", "Ru", "Ru", "Ru", "Si", "Si", "Ru", "Ru", "Ru", "Ru", "Si", "Si"], "cartesian_positions_angstrom": [[-2.2, 10.546, -16.37], [-0.159, 8.73, -16.329], [-0.749, 6.199, -16.152], [-2.59, 4.668, -16.173], [1.268, 4.988, -16.04], [-4.576, 6.008, -16.204], [0.287, 2.725, -16.009], [-6.713, 7.259, -16.018], [-2.855, 7.758, -16.069], [-4.656, 11.66, -15.916], [-1.986, 1.618, -15.948], [-4.921, 9.104, -15.908], [-0.741, 3.917, -14.226], [-4.783, 4.588, -14.333], [-1.355, 8.58, -14.339], [2.498, 6.076, -14.214], [-3.053, 3.046, -14.332], [-6.917, 5.83, -14.175], [0.29, 6.89, -14.047], [-2.447, 5.943, -14.056], [-3.302, 9.795, -14.055], [2.468, 3.716, -13.977], [0.059, 1.228, -13.856], [-4.744, 7.388, -13.85], [-4.566, 11.281, -12.588], [0.663, 4.969, -12.525], [-1.809, 2.142, -12.268], [-6.712, 8.077, -12.172], [-4.688, 5.632, -12.187], [-2.75, 8.034, -12.116], [-4.454, 10.862, -9.871], [0.079, 4.707, -9.856], [-4.422, 4.56, -9.795], [-2.101, 3.182, -9.803], [-6.579, 9.231, -9.717], [-2.316, 9.285, -9.73], [-2.171, 1.581, -7.66], [4.338, 6.168, -7.659], [-4.388, 6.154, -7.64], [-2.201, 7.68, -7.621], [0.034, 6.205, -7.656], [-6.569, 7.664, -7.594], [-2.185, 9.27, -5.463], [-6.555, 9.27, -5.463], [-2.185, 3.09, -5.463], [-4.37, 4.635, -5.463], [-4.37, 10.816, -5.463], [0.0, 4.635, -5.463], [-4.37, 6.18, -3.278], [-4.37, 12.361, -3.278], [0.0, 6.18, -3.278], [-2.185, 7.725, -3.278], [-6.555, 7.725, -3.278], [2.185, 7.725, -3.278], [-2.185, 9.27, -1.092], [-6.555, 9.27, -1.092], [-2.185, 3.09, -1.092], [-4.37, 4.635, -1.092], [-4.37, 10.816, -1.092], [0.0, 4.635, -1.092], [-4.37, 6.18, 1.092], [-8.74, 6.18, 1.092], [0.0, 6.18, 1.092], [-2.185, 7.725, 1.092], [-6.555, 7.725, 1.092], [2.185, 7.725, 1.092], [-2.185, 9.27, 3.278], [-6.555, 9.27, 3.278], [-2.185, 3.09, 3.278], [-4.37, 4.635, 3.278], [-4.37, 10.816, 3.278], [0.0, 4.635, 3.278], [-4.37, 6.18, 5.463], [-8.74, 6.18, 5.463], [0.0, 6.18, 5.463], [-2.185, 7.725, 5.463], [-6.555, 7.725, 5.463], [2.185, 7.725, 5.463], [-2.181, 9.284, 7.62], [2.201, 3.096, 7.638], [-2.162, 3.09, 7.635], [-4.353, 4.623, 7.633], [0.02, 4.638, 7.645], [-4.36, 10.834, 7.678], [-4.36, 6.184, 9.789], [-2.158, 7.695, 9.756], [-6.522, 7.726, 9.812], [0.033, 6.172, 9.83], [4.392, 6.214, 9.871], [2.2, 7.734, 9.82], [-2.145, 9.262, 11.884], [-6.492, 9.195, 12.032], [-2.16, 3.16, 11.939], [-4.361, 4.7, 12.003], [0.072, 4.636, 12.001], [-4.312, 10.844, 12.094], [-2.049, 7.99, 14.237], [1.795, 8.093, 14.268], [-7.215, 7.924, 14.272], [-4.493, 6.057, 14.334], [0.55, 5.575, 14.47], [3.015, 4.504, 14.624], [-2.988, 10.8, 14.676], [-0.186, 7.442, 15.946], [-6.122, 6.161, 16.125], [1.183, 3.821, 16.189], [2.432, 6.533, 16.265], [-3.046, 6.587, 16.271], [-0.015, 1.765, 16.545], [-2.163, 3.265, 16.409], [-1.99, 9.394, 16.504], [-4.906, 8.246, 16.484], [-4.303, 4.504, 16.606], [-0.826, 5.2, 16.533], [-4.475, 10.587, 16.63], [-1.566, 7.448, 18.303], [-2.551, 10.991, 18.295], [2.474, 4.535, 18.25], [0.545, 5.974, 18.297], [2.178, 7.915, 18.341], [-6.523, 8.129, 18.271], [-0.01, 0.347, 18.376], [-3.676, 8.585, 18.421], [-4.232, 2.982, 18.376], [-0.226, 3.184, 18.49], [-2.176, 5.058, 18.51], [-4.688, 6.025, 18.5], [-4.085, 4.622, 20.329], [0.154, 1.691, 20.376], [-0.111, 7.555, 20.506], [-4.532, 10.592, 20.158], [-2.239, 3.045, 20.413], [-6.784, 6.172, 20.282], [-0.66, 5.115, 20.368], [-5.116, 8.065, 20.289], [-2.818, 6.963, 20.396], [1.514, 3.864, 20.325], [-1.96, 9.592, 20.332], [2.403, 6.455, 20.336], [-0.28, 2.992, 22.371], [-4.636, 6.13, 22.232], [0.714, 5.537, 22.329], [-3.869, 8.825, 22.242], [-1.634, 7.714, 22.344], [2.887, 4.36, 22.298], [-4.269, 3.367, 22.351], [0.023, 0.198, 22.293], [-2.07, 5.078, 22.379], [-6.551, 8.088, 22.232], [1.854, 7.745, 22.321], [-2.42, 10.968, 22.284], [-4.01, 4.844, 24.221], [0.111, 1.588, 24.322], [-0.156, 7.491, 24.264], [-4.475, 10.636, 24.32], [-2.298, 2.977, 24.258], [-6.726, 6.217, 24.263], [-0.516, 4.892, 24.266], [-5.159, 8.158, 24.228], [-2.955, 7.094, 24.219], [1.618, 3.713, 24.326], [-1.965, 9.615, 24.252], [2.381, 6.414, 24.319], [-0.274, 2.976, 26.281], [-4.643, 6.175, 26.158], [0.73, 5.586, 26.245], [-3.868, 8.74, 26.24], [-1.638, 7.557, 26.183], [2.857, 4.352, 26.344], [-4.324, 3.388, 26.121], [0.063, 0.161, 26.342], [-2.103, 5.061, 26.015], [-6.5, 8.089, 26.363], [1.903, 7.888, 26.279], [-2.403, 11.012, 26.224]]}}, {"contact_face": "(001)", "contact_strains_percent": [1.7, -5.5], "area_angstrom2": 81.0, "formula": "Al41Ru61Sb40Si32", "electron_barrier_eV": 1.25, "hole_barrier_eV": 0.33, "interface_energy_J_per_m2": 0.83, "rough_electron_barriers_at_the_semiconductors_upper_and_lower_faces_from_the_field_in_its_middle_eV": [1.04, 1.45], "k_mesh": [4, 4, 1], "largest_force_eV_per_angstrom": 0.102, "relaxation_settled": true, "thickest_mixed_layer_angstrom": 0.2, "contact_atoms": 93, "contact_atoms_over_3.6_angstrom_from_the_semiconductors": 59, "structure_from_the_learned_potential": {"lattice_angstrom": [[4.37, 6.18, 0.0], [-8.74, 6.18, 0.0], [0.121, -4.354, 42.967]], "species": ["Ru", "Ru", "Ru", "Ru", "Si", "Si", "Si", "Si", "Ru", "Ru", "Ru", "Ru", "Ru", "Ru", "Ru", "Si", "Ru", "Si", "Si", "Si", "Ru", "Al", "Al", "Ru", "Ru", "Sb", "Sb", "Al", "Al", "Sb", "Sb", "Al", "Sb", "Sb", "Al", "Sb", "Sb", "Al", "Sb", "Al", "Sb", "Al", "Al", "Sb", "Al", "Sb", "Sb", "Al", "Al", "Al", "Al", "Sb", "Sb", "Sb", "Al", "Al", "Al", "Sb", "Sb", "Sb", "Al", "Al", "Al", "Sb", "Sb", "Sb", "Al", "Al", "Al", "Sb", "Sb", "Sb", "Al", "Al", "Al", "Sb", "Sb", "Sb", "Al", "Al", "Al", "Sb", "Sb", "Sb", "Al", "Al", "Sb", "Sb", "Sb", "Al", "Sb", "Al", "Sb", "Al", "Sb", "Al", "Sb", "Al", "Al", "Al", "Sb", "Sb", "Ru", "Al", "Al", "Ru", "Ru", "Si", "Ru", "Si", "Si", "Ru", "Si", "Ru", "Ru", "Ru", "Ru", "Ru", "Si", "Si", "Si", "Si", "Ru", "Ru", "Ru", "Ru", "Ru", "Ru", "Ru", "Ru", "Si", "Si", "Si", "Si", "Ru", "Ru", "Ru", "Ru", "Ru", "Ru", "Ru", "Ru", "Si", "Si", "Si", "Si", "Ru", "Ru", "Ru", "Ru", "Ru", "Ru", "Ru", "Ru", "Si", "Si", "Si", "Si", "Ru", "Ru", "Ru", "Ru", "Ru", "Ru", "Ru", "Ru", "Si", "Si", "Si", "Si", "Ru", "Ru", "Ru", "Ru"], "cartesian_positions_angstrom": [[-4.186, 10.126, -18.584], [0.266, 7.105, -18.523], [-6.324, 7.072, -18.52], [-1.992, 3.928, -18.473], [-6.374, 9.385, -17.937], [-4.177, 3.242, -17.834], [-1.759, 6.144, -17.51], [-8.298, 6.117, -17.436], [-3.709, 7.567, -17.383], [-1.577, 1.302, -17.3], [0.462, 4.666, -17.279], [-6.229, 4.566, -17.202], [3.006, 4.845, -16.369], [-1.094, 8.173, -16.278], [-3.612, 4.979, -16.264], [-1.144, 3.328, -16.287], [1.086, 2.047, -16.272], [-3.728, 9.65, -16.291], [-5.638, 6.631, -16.27], [0.849, 6.748, -16.121], [-1.085, 5.493, -15.116], [-3.056, 7.227, -15.027], [-0.897, 0.881, -14.898], [-7.688, 5.508, -14.872], [-2.793, 2.522, -14.788], [-5.517, 4.029, -14.612], [1.186, 4.253, -14.505], [-6.804, 7.711, -14.032], [-0.28, 7.298, -13.692], [-4.307, 9.45, -13.528], [-2.854, 4.759, -13.415], [-4.25, 12.145, -12.417], [2.17, 7.563, -12.304], [-2.232, 8.111, -11.888], [-4.132, 6.262, -11.544], [-6.529, 7.46, -11.471], [-0.042, 4.8, -10.152], [-1.998, 2.991, -9.949], [-4.437, 10.914, -9.899], [2.071, 3.264, -9.697], [-4.217, 4.505, -9.612], [-2.212, 9.471, -9.633], [-0.003, 6.062, -7.783], [2.164, 7.695, -7.686], [4.354, 6.206, -7.66], [-6.553, 7.736, -7.62], [-2.142, 7.72, -7.622], [-4.335, 6.227, -7.585], [-2.185, 9.27, -5.463], [-6.555, 9.27, -5.463], [-2.185, 3.09, -5.463], [-4.37, 4.635, -5.463], [-4.37, 10.816, -5.463], [0.0, 4.635, -5.463], [-4.37, 6.18, -3.278], [-4.37, 12.361, -3.278], [0.0, 6.18, -3.278], [-2.185, 7.725, -3.278], [-6.555, 7.725, -3.278], [2.185, 7.725, -3.278], [-2.185, 9.27, -1.092], [-6.555, 9.27, -1.092], [-2.185, 3.09, -1.092], [-4.37, 4.635, -1.092], [-4.37, 10.816, -1.092], [0.0, 4.635, -1.092], [-4.37, 6.18, 1.092], [-8.74, 6.18, 1.092], [0.0, 6.18, 1.092], [-2.185, 7.725, 1.092], [-6.555, 7.725, 1.092], [2.185, 7.725, 1.092], [-2.185, 9.27, 3.278], [-6.555, 9.27, 3.278], [-2.185, 3.09, 3.278], [-4.37, 4.635, 3.278], [-4.37, 10.816, 3.278], [0.0, 4.635, 3.278], [-4.37, 6.18, 5.463], [-8.74, 6.18, 5.463], [0.0, 6.18, 5.463], [-2.185, 7.725, 5.463], [-6.555, 7.725, 5.463], [2.185, 7.725, 5.463], [2.216, 3.281, 7.45], [-2.237, 9.405, 7.537], [-4.299, 4.541, 7.595], [-0.065, 4.59, 7.659], [-4.389, 10.977, 7.764], [-2.174, 2.926, 7.785], [-6.569, 7.667, 9.32], [-4.376, 6.212, 9.633], [-2.179, 7.734, 9.606], [-0.115, 5.946, 9.952], [2.058, 7.667, 10.2], [-8.6, 6.176, 10.235], [-4.506, 10.018, 11.722], [-0.79, 8.357, 11.766], [-1.82, 4.906, 11.799], [-6.708, 8.015, 11.861], [-4.848, 4.972, 12.002], [1.179, 4.526, 12.355], [-2.939, 2.769, 12.611], [-3.236, 7.591, 12.74], [-0.823, 1.176, 12.757], [-7.458, 5.871, 12.808], [-3.029, 5.37, 13.987], [0.919, 7.086, 13.997], [3.168, 5.045, 14.034], [-5.701, 7.006, 14.084], [-1.236, 3.678, 14.092], [1.111, 2.402, 14.099], [-3.26, 9.916, 14.138], [-1.217, 8.234, 14.168], [0.444, 5.023, 14.879], [-1.524, 1.629, 15.096], [-5.81, 4.84, 15.014], [-3.822, 7.876, 15.167], [-8.274, 6.446, 15.25], [-3.924, 3.428, 15.38], [-1.858, 6.572, 15.733], [2.434, 3.548, 15.726], [-1.877, 4.214, 16.354], [-4.011, 10.458, 16.321], [-6.292, 7.339, 16.345], [0.365, 7.383, 16.365], [-4.047, 5.758, 16.899], [0.35, 2.758, 16.833], [-1.812, 8.903, 16.868], [2.509, 5.748, 16.824], [-3.919, 8.043, 17.68], [0.358, 5.021, 17.557], [-6.246, 5.037, 17.491], [-1.747, 1.86, 17.637], [-1.614, 6.398, 18.105], [-5.93, 9.461, 18.082], [-3.759, 3.29, 18.054], [-8.25, 6.444, 18.032], [-5.583, 6.851, 18.93], [-1.17, 3.78, 18.955], [-3.365, 10.002, 18.937], [1.013, 6.857, 18.947], [-3.238, 5.228, 19.325], [1.117, 2.147, 19.303], [-1.038, 8.317, 19.324], [3.318, 5.235, 19.34], [-3.172, 7.512, 20.163], [1.206, 4.411, 20.103], [-5.357, 4.406, 20.079], [-0.993, 1.323, 20.183], [-0.965, 5.946, 20.695], [-5.368, 9.037, 20.678], [-3.17, 2.872, 20.652], [-7.535, 5.975, 20.638], [-5.388, 6.764, 21.449], [-1.06, 3.671, 21.499], [-3.269, 9.874, 21.453], [1.148, 6.798, 21.473], [-3.359, 5.32, 21.831], [0.982, 2.248, 21.843], [-1.186, 8.412, 21.846], [3.192, 5.327, 21.872], [-3.829, 7.986, 22.791], [0.643, 4.834, 22.676], [-5.952, 4.807, 22.638], [-1.674, 1.791, 22.838], [-1.857, 6.573, 23.195], [-6.118, 9.579, 23.191], [-3.911, 3.39, 23.154], [-8.395, 6.572, 23.195], [-6.219, 7.277, 23.901], [-1.769, 4.313, 23.941], [-4.001, 10.465, 23.947], [0.29, 7.252, 23.976]]}, "structure_relaxed_in_r2scan": {"lattice_angstrom": [[4.37, 6.18, 0.0], [-8.74, 6.18, 0.0], [0.117, -4.361, 42.99]], "species": ["Ru", "Ru", "Ru", "Ru", "Si", "Si", "Si", "Si", "Ru", "Ru", "Ru", "Ru", "Ru", "Ru", "Ru", "Si", "Ru", "Si", "Si", "Si", "Ru", "Al", "Al", "Ru", "Ru", "Sb", "Sb", "Al", "Al", "Sb", "Sb", "Al", "Sb", "Sb", "Al", "Sb", "Sb", "Al", "Sb", "Al", "Sb", "Al", "Al", "Sb", "Al", "Sb", "Sb", "Al", "Al", "Al", "Al", "Sb", "Sb", "Sb", "Al", "Al", "Al", "Sb", "Sb", "Sb", "Al", "Al", "Al", "Sb", "Sb", "Sb", "Al", "Al", "Al", "Sb", "Sb", "Sb", "Al", "Al", "Al", "Sb", "Sb", "Sb", "Al", "Al", "Al", "Sb", "Sb", "Sb", "Al", "Al", "Sb", "Sb", "Sb", "Al", "Sb", "Al", "Sb", "Al", "Sb", "Al", "Sb", "Al", "Al", "Al", "Sb", "Sb", "Ru", "Al", "Al", "Ru", "Ru", "Si", "Ru", "Si", "Si", "Ru", "Si", "Ru", "Ru", "Ru", "Ru", "Ru", "Si", "Si", "Si", "Si", "Ru", "Ru", "Ru", "Ru", "Ru", "Ru", "Ru", "Ru", "Si", "Si", "Si", "Si", "Ru", "Ru", "Ru", "Ru", "Ru", "Ru", "Ru", "Ru", "Si", "Si", "Si", "Si", "Ru", "Ru", "Ru", "Ru", "Ru", "Ru", "Ru", "Ru", "Si", "Si", "Si", "Si", "Ru", "Ru", "Ru", "Ru", "Ru", "Ru", "Ru", "Ru", "Si", "Si", "Si", "Si", "Ru", "Ru", "Ru", "Ru"], "cartesian_positions_angstrom": [[-4.19, 10.108, -18.588], [0.267, 7.097, -18.566], [-6.342, 7.076, -18.559], [-1.995, 3.923, -18.537], [-6.386, 9.379, -17.967], [-4.194, 3.242, -17.891], [-1.743, 6.128, -17.556], [-8.272, 6.104, -17.429], [-3.712, 7.534, -17.403], [-1.54, 1.292, -17.306], [0.459, 4.631, -17.287], [-6.185, 4.566, -17.267], [3.017, 4.843, -16.388], [-1.122, 8.163, -16.348], [-3.563, 4.96, -16.339], [-1.243, 3.369, -16.325], [1.109, 2.039, -16.259], [-3.668, 9.637, -16.31], [-5.661, 6.64, -16.305], [0.842, 6.738, -16.173], [-1.08, 5.515, -15.165], [-3.077, 7.213, -15.04], [-0.883, 0.848, -14.897], [-7.641, 5.492, -14.918], [-2.827, 2.465, -14.815], [-5.439, 4.016, -14.681], [1.164, 4.242, -14.568], [-6.694, 7.678, -14.059], [-0.313, 7.29, -13.679], [-4.297, 9.444, -13.521], [-2.806, 4.723, -13.424], [-4.218, 12.133, -12.449], [2.148, 7.574, -12.309], [-2.259, 8.082, -11.885], [-4.158, 6.216, -11.565], [-6.541, 7.441, -11.49], [-0.05, 4.776, -10.125], [-2.025, 2.995, -9.926], [-4.455, 10.925, -9.918], [2.077, 3.248, -9.698], [-4.239, 4.514, -9.594], [-2.235, 9.477, -9.63], [-0.004, 6.068, -7.766], [2.159, 7.692, -7.676], [4.352, 6.205, -7.654], [-6.561, 7.74, -7.618], [-2.145, 7.725, -7.622], [-4.343, 6.234, -7.574], [-2.185, 9.27, -5.463], [-6.555, 9.27, -5.463], [-2.185, 3.09, -5.463], [-4.37, 4.635, -5.463], [-4.37, 10.816, -5.463], [0.0, 4.635, -5.463], [-4.37, 6.18, -3.278], [-4.37, 12.361, -3.278], [0.0, 6.18, -3.278], [-2.185, 7.725, -3.278], [-6.555, 7.725, -3.278], [2.185, 7.725, -3.278], [-2.185, 9.27, -1.092], [-6.555, 9.27, -1.092], [-2.185, 3.09, -1.092], [-4.37, 4.635, -1.092], [-4.37, 10.816, -1.092], [0.0, 4.635, -1.092], [-4.37, 6.18, 1.092], [-8.74, 6.18, 1.092], [0.0, 6.18, 1.092], [-2.185, 7.725, 1.092], [-6.555, 7.725, 1.092], [2.185, 7.725, 1.092], [-2.185, 9.27, 3.278], [-6.555, 9.27, 3.278], [-2.185, 3.09, 3.278], [-4.37, 4.635, 3.278], [-4.37, 10.816, 3.278], [0.0, 4.635, 3.278], [-4.37, 6.18, 5.463], [-8.74, 6.18, 5.463], [0.0, 6.18, 5.463], [-2.185, 7.725, 5.463], [-6.555, 7.725, 5.463], [2.185, 7.725, 5.463], [2.22, 3.259, 7.479], [-2.243, 9.456, 7.502], [-4.284, 4.558, 7.586], [-0.07, 4.574, 7.652], [-4.402, 11.002, 7.763], [-2.18, 2.909, 7.791], [-6.521, 7.623, 9.348], [-4.311, 6.185, 9.666], [-2.178, 7.806, 9.57], [-0.186, 5.943, 9.938], [2.036, 7.614, 10.196], [-8.579, 6.128, 10.274], [-4.485, 9.946, 11.718], [-0.791, 8.283, 11.775], [-1.807, 4.893, 11.82], [-6.735, 7.971, 11.88], [-4.835, 4.946, 12.011], [1.213, 4.502, 12.368], [-2.936, 2.738, 12.593], [-3.23, 7.553, 12.798], [-0.828, 1.115, 12.756], [-7.432, 5.823, 12.848], [-3.036, 5.294, 14.026], [0.965, 7.089, 14.022], [3.158, 5.013, 14.045], [-5.69, 6.969, 14.136], [-1.265, 3.622, 14.104], [1.135, 2.382, 14.1], [-3.249, 9.857, 14.158], [-1.173, 8.211, 14.215], [0.37, 5.032, 14.856], [-1.464, 1.576, 15.127], [-5.856, 4.818, 15.105], [-3.786, 7.814, 15.205], [-8.226, 6.391, 15.253], [-3.975, 3.449, 15.426], [-1.838, 6.525, 15.753], [2.447, 3.52, 15.751], [-1.896, 4.173, 16.389], [-4.027, 10.413, 16.348], [-6.28, 7.336, 16.386], [0.391, 7.385, 16.398], [-4.044, 5.718, 16.977], [0.368, 2.733, 16.861], [-1.797, 8.872, 16.905], [2.494, 5.706, 16.85], [-3.88, 7.991, 17.698], [0.335, 5.009, 17.522], [-6.237, 5.002, 17.55], [-1.707, 1.804, 17.66], [-1.59, 6.367, 18.12], [-5.89, 9.406, 18.116], [-3.72, 3.231, 18.089], [-8.223, 6.406, 18.031], [-5.6, 6.862, 18.961], [-1.157, 3.752, 18.97], [-3.387, 9.97, 18.961], [1.012, 6.834, 18.969], [-3.202, 5.195, 19.353], [1.088, 2.147, 19.284], [-1.061, 8.299, 19.324], [3.296, 5.227, 19.305], [-3.148, 7.459, 20.184], [1.237, 4.372, 20.112], [-5.309, 4.364, 20.08], [-0.949, 1.27, 20.171], [-0.939, 5.899, 20.712], [-5.33, 9.008, 20.703], [-3.128, 2.823, 20.656], [-7.505, 5.912, 20.645], [-5.418, 6.763, 21.474], [-1.053, 3.644, 21.507], [-3.25, 9.844, 21.476], [1.136, 6.784, 21.497], [-3.366, 5.315, 21.843], [0.997, 2.21, 21.84], [-1.19, 8.389, 21.846], [3.196, 5.314, 21.859], [-3.807, 7.938, 22.809], [0.666, 4.788, 22.67], [-5.91, 4.775, 22.639], [-1.619, 1.743, 22.824], [-1.837, 6.536, 23.215], [-6.102, 9.544, 23.198], [-3.893, 3.36, 23.136], [-8.374, 6.54, 23.218], [-6.215, 7.262, 23.907], [-1.785, 4.26, 23.913], [-4.005, 10.433, 23.908], [0.312, 7.26, 23.932]]}}], "notes_on_the_results": {"notes": ["the search could add or remove atoms at the chemical potentials given, as if from a reservoir, and the interface energy includes what that gained; had the two crystals been their only source, with pure elements left over, the same cells would give 0.96 J/m², or less if those elements reacted in turn"]}, "run_times": ["structure search with the learned potential PET-MAD, 3 runs (174 to 210 atoms): 1,284 to 1,723 s each on 16 vCPUs (AMD EPYC).", "r²SCAN relaxation in our DFT code (210 atoms): 201 s on 60 vCPUs (AMD EPYC).", "r²SCAN single point in our DFT code (210 atoms): 312 s on 60 vCPUs (AMD EPYC).", "r²SCAN relaxation in our DFT code, 2 runs (174 to 175 atoms): 457 to 548 s each on 16 vCPUs (AMD EPYC, Intel Xeon).", "r²SCAN single point in our DFT code, 2 runs (174 to 175 atoms): 176 to 201 s each on 60 vCPUs (AMD EPYC)."]}